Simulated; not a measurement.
{"formula": "CrOCl", "space_group": "Pmmn", "property": "the elastic constants, and the bulk, shear and Young's moduli", "method": {"name": "small strains, starting from the crystal as relaxed in revTPSS", "program": "VASP 6.6.1", "run_in": "revTPSS", "as_run": ["VASP strained the relaxed crystal, in revTPSS."], "in_general": "The cell is strained slightly along each independent direction, its atoms are relaxed, and the elastic constants are read from the stresses, in the ground state's own method and magnetic order. The moduli are Hill's means for a dense polycrystal at 0 K. They say how a perfect crystal gives at first, and nothing of when it yields or breaks. Our DFT code, VASP or ABINIT gives the forces and stresses, and our own scripts fit the constants to them. Outside our DFT code they also relax the atoms, and they correct VASP's stress for its cutoff."}, "notes": ["VASP strained the relaxed crystal, in revTPSS."], "caution": "Some of these results are doubtful; see the notes after them.", "values": {"bulk_modulus_in_GPa": null, "shear_modulus_in_GPa": null, "Young's_modulus_in_GPa": null}, "structure": {"origin_choice": 2, "cell": {"a": 3.17, "b": 3.883, "c": 9.46}, "sites": [["Cr", "2a", 0.25, 0.25, 0.0882], ["O", "2b", 0.25, 0.75, 0.0462], ["Cl", "2b", 0.25, 0.75, 0.7323]], "relaxed_in": "revTPSS", "starting_structure": "a calculated one from the Materials Project"}, "notes_on_the_results": {"notes": ["Stiffness: no reliable result. A strained cell lies 0.5 meV per atom lower than it would if its stress were linear in the strain, so the stresses give no reliable elastic constants. That can happen where a strain lets an open shell's orbitals or spins settle into another state, or where the crystal is near an instability.", "A linear fit to the stresses all the same gives, in GPa, C₁₁ = 119, C₁₂ = 17.4, C₁₃ = −0.5, C₂₂ = 202, C₂₃ = 0.3, C₃₃ = 0.1, C₄₄ = 0.1, C₅₅ = 0.9, C₆₆ = 36.6 (atoms relaxed under strains of about 1%, x along a and y in the plane of a and b, averaged over magnetic domains). Hill's mean of those gives a bulk modulus of 19.8 GPa and a shear modulus of 14.0 GPa. These numbers may be far off, and don't count as results."]}, "run_times": {"this_calculation": ["The learned potential PET-OMat, finite-difference Hessian to precondition DFT's relaxation, 9 runs (12 atoms): 10 to 11 s each on 4 vCPUs (Intel Xeon), summing to 98 s.", "VASP, revTPSS relaxation in a fixed cell for the elastic constants, 5 runs (12 atoms, 96 k-points, spin-polarised): from 8.5 min (2 steps) to 3.5 h (4 steps) on 16 vCPUs, summing to 4.2 h.", "VASP, revTPSS relaxation in a fixed cell for the elastic constants, 4 runs (12 atoms, 96 k-points, spin-polarised): from 9.5 min (3 steps) to 14 min (6 steps) on 32 vCPUs, summing to 46 min.", "Together these used 92 vCPU-hours."]}}